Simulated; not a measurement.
{"series": "Sb through openings in monolayer InSe", "what_changes": "the opening", "about": "These values are gathered from the members' own records, and the series may have further members that aren't given here. A pair of members is compared in the methods that have both. The methods disagree on it if two put it in opposite orders, each by more than any stated margin, and it's otherwise too close to tell if one is within that margin. Signs are counted likewise. A percentage is null where the mean size is within the margin. Agreement between methods doesn't show that they're right.", "quantities": [{"quantity": "the barrier for one neutral atom to pass through, from where it lands on the upper face (0 where it falls into the opening; a low one can hide a deep trap, as it leaves out the energy to get away), in eV", "methods_and_checks": ["Plane-wave PAW DFT in our DFT code, on a neutral, free-standing sheet. r²SCAN+rVV10 (in TaS₂ and NbS₂, rev-vdW-DF2) relaxed the minima and paths, which the learned potential PET-MAD-S 1.6 proposed, and the other functionals are single points at its structures. The barriers are unchecked, as we found no measured one for a metal's passage through a known opening. Against related measurements, mostly on supported sheets or bulk crystals, r²SCAN+rVV10 missed two of our marks. Taking a top under the free atom's energy plus 0.3 eV as passable, it gave 4 of 5 reported outcomes (3 of them inferred with DFT's help), but not the only one that was blocked, Au at bilayer silica. For K on graphene it gave a binding 46% (0.46 eV) stronger, and a height just over 7% lower, than those on graphite, against marks of 25% and 7%. It met our marks on 6 bond lengths in graphene's holes (1.2% off on average; 4 are EXAFS fits of N-doped carbon powders) and on adatoms' sites and magnetism (5 of 6 right, but not Co's site). The search can miss a lower path or minimum. A second one, with other random starts and twice the effort, moved 5 of 58 random cases' barriers by over 0.1 eV: one down by 0.4 eV (53%), and four up by 8 to 14%. Another learned potential led DFT to a barrier over 0.1 eV lower in 2 of 27 (by 4 to 5%), and to such a deeper minimum in 1 of 28 (by 7% of its binding). Cells about twice as large moved 10 barriers by 0.05 eV on average (1.5% of their mean, but 45% of the smallest), and their binding energies by up to 7%, though the cases that depend most on the k-mesh weren't among them. In 4 cases VASP, on the same structures, differed by up to 0.02 eV in the barrier (at most 8%) and up to 0.13 eV in the binding energy (29% of that one)."], "members": [{"member": "no defect", "r²SCAN+rVV10": 1.17, "HSE06+rVV10": 1.12, "rev-vdW-DF2": 1.08, "RPBE": 1.2}, {"member": "one Se vacancy in the upper face", "note": "The finer k-mesh moved r²SCAN+rVV10's binding energy from 2.68 to 3.01 eV, so it probably depends on the cell's size too. The finer k-mesh moved r²SCAN+rVV10's barrier from 2.95 to 3.24 eV, so it probably depends on the cell's size too.", "r²SCAN+rVV10": 3.24, "HSE06+rVV10": 3.25, "rev-vdW-DF2": 2.64, "RPBE": 2.34}], "agreement": {"margin": 0.1, "all methods": {"on_each_member's_sign": {"agree": 2, "disagree": 0}, "on_each_pair's_order": {"agree": 1, "disagree": 0}}, "HSE06+rVV10 against r²SCAN+rVV10": {"on_each_member's_sign": {"agree": 2, "disagree": 0}, "on_each_pair's_order": {"agree": 1, "disagree": 0}, "mean_difference": -0.02, "mean_absolute_difference_as_percent_of_the_mean_size": 1.4, "mean_absolute_difference_in_changes_between_members_as_percent_of_their_mean_size": 2.9}, "rev-vdW-DF2 against r²SCAN+rVV10": {"on_each_member's_sign": {"agree": 2, "disagree": 0}, "on_each_pair's_order": {"agree": 1, "disagree": 0}, "mean_difference": -0.345, "mean_absolute_difference_as_percent_of_the_mean_size": 15.6, "mean_absolute_difference_in_changes_between_members_as_percent_of_their_mean_size": 24.6}, "RPBE against r²SCAN+rVV10": {"on_each_member's_sign": {"agree": 2, "disagree": 0}, "on_each_pair's_order": {"agree": 1, "disagree": 0}, "mean_difference": -0.435, "mean_absolute_difference_as_percent_of_the_mean_size": 21.1, "mean_absolute_difference_in_changes_between_members_as_percent_of_their_mean_size": 44.9}}}, {"quantity": "the atom's binding energy in the deepest minimum that was found at the opening with the sheet's atoms in their places, from the free atom (positive where it binds), in eV", "methods_and_checks": ["Plane-wave PAW DFT in our DFT code, on a neutral, free-standing sheet. r²SCAN+rVV10 (in TaS₂ and NbS₂, rev-vdW-DF2) relaxed the minima and paths, which the learned potential PET-MAD-S 1.6 proposed, and the other functionals are single points at its structures. The barriers are unchecked, as we found no measured one for a metal's passage through a known opening. Against related measurements, mostly on supported sheets or bulk crystals, r²SCAN+rVV10 missed two of our marks. Taking a top under the free atom's energy plus 0.3 eV as passable, it gave 4 of 5 reported outcomes (3 of them inferred with DFT's help), but not the only one that was blocked, Au at bilayer silica. For K on graphene it gave a binding 46% (0.46 eV) stronger, and a height just over 7% lower, than those on graphite, against marks of 25% and 7%. It met our marks on 6 bond lengths in graphene's holes (1.2% off on average; 4 are EXAFS fits of N-doped carbon powders) and on adatoms' sites and magnetism (5 of 6 right, but not Co's site). The search can miss a lower path or minimum. A second one, with other random starts and twice the effort, moved 5 of 58 random cases' barriers by over 0.1 eV: one down by 0.4 eV (53%), and four up by 8 to 14%. Another learned potential led DFT to a barrier over 0.1 eV lower in 2 of 27 (by 4 to 5%), and to such a deeper minimum in 1 of 28 (by 7% of its binding). Cells about twice as large moved 10 barriers by 0.05 eV on average (1.5% of their mean, but 45% of the smallest), and their binding energies by up to 7%, though the cases that depend most on the k-mesh weren't among them. In 4 cases VASP, on the same structures, differed by up to 0.02 eV in the barrier (at most 8%) and up to 0.13 eV in the binding energy (29% of that one)."], "members": [{"member": "no defect", "r²SCAN+rVV10": 0.34, "HSE06+rVV10": 0.48, "rev-vdW-DF2": 0.52, "RPBE": -0.09}, {"member": "one Se vacancy in the upper face", "note": "The finer k-mesh moved r²SCAN+rVV10's binding energy from 2.68 to 3.01 eV, so it probably depends on the cell's size too. The finer k-mesh moved r²SCAN+rVV10's barrier from 2.95 to 3.24 eV, so it probably depends on the cell's size too.", "r²SCAN+rVV10": 3.01, "HSE06+rVV10": 3.19, "rev-vdW-DF2": 2.69, "RPBE": 1.8}], "agreement": {"margin": 0.1, "all methods": {"on_each_member's_sign": {"agree": 1, "disagree": 0, "too_close_to_tell": 1}, "on_each_pair's_order": {"agree": 1, "disagree": 0}}, "HSE06+rVV10 against r²SCAN+rVV10": {"on_each_member's_sign": {"agree": 2, "disagree": 0}, "on_each_pair's_order": {"agree": 1, "disagree": 0}, "mean_difference": 0.16, "mean_absolute_difference_as_percent_of_the_mean_size": 9.6, "mean_absolute_difference_in_changes_between_members_as_percent_of_their_mean_size": 1.5}, "rev-vdW-DF2 against r²SCAN+rVV10": {"on_each_member's_sign": {"agree": 2, "disagree": 0}, "on_each_pair's_order": {"agree": 1, "disagree": 0}, "mean_difference": -0.07, "mean_absolute_difference_as_percent_of_the_mean_size": 14.9, "mean_absolute_difference_in_changes_between_members_as_percent_of_their_mean_size": 18.7}, "RPBE against r²SCAN+rVV10": {"on_each_member's_sign": {"agree": 1, "disagree": 0, "too_close_to_tell": 1}, "on_each_pair's_order": {"agree": 1, "disagree": 0}, "mean_difference": -0.82, "mean_absolute_difference_as_percent_of_the_mean_size": 49.0, "mean_absolute_difference_in_changes_between_members_as_percent_of_their_mean_size": 29.2}}}]}